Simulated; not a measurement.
{"formula": "Ag2AuSbSe4", "space_group": "I-4", "property": "plasma frequency and Fermi velocity", "method": {"name": "r²SCAN+rVV10", "program": "The DFT code and BoltzTraP2 26.3.1", "known_error": "In our tests on 28 metals, its plasma frequencies missed the measured ones by 13% in the median and were mostly too high, most of all in the magnets Fe and FeSn, at 1.7 and 2.6 times the measured."}, "notes": ["BoltzTraP2 interpolated the bands from 2795 irreducible k-points. The sums over the Fermi surface are at 300 K, without spin–orbit coupling. The plasma frequency is Drude's, unscreened. All electrons are taken to have one mean free path λ, which isn't calculated. Correlations that make electrons heavier are left out.", "The remaining notes are on the crystal's structure and ground state.", "r²SCAN+rVV10 puts Cu's and Ag's filled d levels too high, so such a compound's gap is typically 0.6 to 1.1 eV too narrow, and can close."], "caution": "Some of these results are doubtful; see the notes after them.", "structure": {"cell": {"a": 6.027, "c": 11.864}, "sites": [["Ag", "2a", 0, 0, 0], ["Ag", "2c", 0, 0.5, 0.25], ["Au", "2b", 0, 0, 0.5], ["Sb", "2d", 0, 0.5, 0.75], ["Se", "8g", 0.24, 0.2536, 0.6247]], "relaxed_in": "r²SCAN+rVV10", "starting_structure": "a calculated one from the Alexandria database"}, "values": {"plasma_frequency_eV": 0.25, "rms_fermi_velocity_1e5_m_per_s": 2.27, "resistivity_times_mean_free_path_1e-16_ohm_m2": null}, "ground_state": {"method": "r²SCAN+rVV10", "program": "dft", "energy_above_hull_meV_per_atom": 124, "magnetic_order": "none"}, "notes_on_the_results": {"notes": ["On their own k-mesh, these sums have 0.013 states per eV and atom at the Fermi level.", "The resistivity times λ is 2000 × 10⁻¹⁶ Ω m² in all directions. A product of over 999 isn't given as a value, since it is only rough, and the k-mesh's noise can make it far too low.", "In this method it has few carriers, whose number rests on a slight overlap of the bands, so these figures are only rough."]}, "run_times": {"this_property": ["r²SCAN+rVV10 single point with band energies, 10 runs (8 atoms, 200 k-points): from 10 s (bands at 67 k-points) to 57 s (bands at 1,397 k-points) on 16 vCPUs (AMD EPYC), summing to 5.3 min.", "BoltzTraP2, band interpolation and Boltzmann transport, 5 runs (8 atoms, 3 bands): from 2 s (67 irreducible k-points) to 41 s (2,795 irreducible k-points) on 4 vCPUs (AMD EPYC), summing to 54 s.", "Together these used 89 vCPU-minutes."]}}